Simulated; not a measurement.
{"formula": "Pt7ZnGe2", "space_group": "I4/mmm", "property": "Bader charges", "method": {"name": "r²SCAN, with Bader's analysis of the density", "program": "our DFT code", "known_error": "In our tests on over 100 crystals, our DFT code's and VASP's mean charges of an element differed by 0.01 e in the median, and by about 0.3 e at most, in perchlorates, where our DFT code's match a calculation with all the electrons."}, "notes": ["Sites are numbered by element in the order of the structure's list, and are given only where an element's atoms differ by 0.05 e or more.", "A Bader charge is not an oxidation state: in a salt it's usually smaller, and in an alloy it also counts how the atoms share the space.", "Our own script averages the atoms' charges, and gives any maximum of the density on a bond between two like atoms of a non-metal or metalloid to those atoms.", "Electrons between the atoms, as in an electride, count as an atom's unless the density has a maximum there.", "The values leave out spin–orbit coupling."], "values": {"mean_charges_e": {"Pt": -0.36, "Zn": 0.83, "Ge": 0.85}, "charges_of_unlike_sites_e": {"Pt1": -0.29, "Pt2": -0.4, "Pt3": -0.36}, "mean_basin_volumes_Å3": {"Pt": 18.2, "Zn": 10.1, "Ge": 10.7}}, "structure": {"cell": {"a": 3.992, "c": 19.917}, "sites": [["Pt", "2a", 0, 0, 0], ["Pt", "4d", 0, 0.5, 0.25], ["Pt", "8g", 0, 0.5, 0.0969], ["Zn", "2b", 0, 0, 0.5], ["Ge", "4e", 0, 0, 0.1725]], "relaxed_in": "r²SCAN", "starting_structure": "a calculated one from the Alexandria database"}, "ground_state": {"method": "r²SCAN", "program": "our DFT code", "energy_above_hull_meV_per_atom": 7, "magnetic_order": "none"}, "run_times": {"this_property": ["Our DFT code, r²SCAN single point with Bader charges (10 atoms, 675 k-points): 27 s on 4 vCPUs (AMD EPYC)."]}}